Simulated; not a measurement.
{"formula": "CuAu5", "space_group": "Cmmm", "property": "Mössbauer parameters", "of": {"nucleus": "197Au"}, "method": {"name": "r²SCAN", "program": "dft", "known_error": "Those of linear gold(I) were 11 to 38% too small, and those of square-planar gold(III) up to 1.9 mm/s off, most of all where the measured one is near zero."}, "notes": ["Spin–orbit coupling is left out, which can move the gradients at and beside Au. In our tests it moved some heavy elements' by next to nothing, and Bi's in Bi₂Se₃ by over half."], "caution": "Some of these results are doubtful; see the notes after them.", "values": {"sites": {"Au1": {"isomer_shift_mm_per_s": null, "quadrupole_splitting_mm_per_s": -0.69, "Vzz_1e21_V_per_m2": -6.51, "asymmetry": 0.17, "Vzz_axis": "along b"}, "Au2": {"isomer_shift_mm_per_s": null, "quadrupole_splitting_mm_per_s": -0.44, "Vzz_1e21_V_per_m2": -4.08, "asymmetry": 0.2, "Vzz_axis": "along c"}, "Au3": {"isomer_shift_mm_per_s": null, "quadrupole_splitting_mm_per_s": -0.38, "Vzz_1e21_V_per_m2": -3.57, "asymmetry": 0.26, "Vzz_axis": "along a"}}}, "structure": {"cell": {"a": 4.042, "b": 12.314, "c": 4.007}, "sites": [["Cu", "2a", 0, 0, 0], ["Au", "2c", 0.5, 0, 0.5], ["Au", "4i", 0, 0.3387, 0], ["Au", "4j", 0, 0.1622, 0.5]], "relaxed_in": "r²SCAN", "starting_structure": "a calculated one from the Alexandria database"}, "ground_state": {"method": "r²SCAN", "program": "dft", "energy_above_hull_meV_per_atom": 9, "magnetic_order": "none"}, "notes_on_the_results": {"notes": ["The parameters are for atoms at rest. Velocities are for the γ ray of 77.3 keV. The splitting has the sign of eQVzz, for the ground level's tabulated quadrupole moment Q of +547 mb (Stone, IAEA, INDC(NDS)-0833, 2021). A site's number counts its element's sites in the structure's order.", "At Au1 the isomer shift comes out as +0.07 mm/s.", "At Au1, a coarser mesh of k-points changes the quadrupole splitting by 0.04 mm/s.", "At Au2 the isomer shift comes out as −0.23 mm/s.", "At Au2, a coarser mesh of k-points changes the quadrupole splitting by 0.05 mm/s.", "At Au3 the isomer shift comes out as −0.27 mm/s.", "At Au3, a coarser mesh of k-points changes the quadrupole splitting by 0.04 mm/s.", "By Löwdin's projections in the DFT code, Au1's d orbitals hold 9.77 electrons, and dxy + dx²−y² − (dxz + dyz)/2 − dz² is +0.02, with z along the axis of Vzz; Au2's d orbitals hold 9.77 electrons, and dxy + dx²−y² − (dxz + dyz)/2 − dz² is +0.01, with z along the axis of Vzz; Au3's d orbitals hold 9.77 electrons, and dxy + dx²−y² − (dxz + dyz)/2 − dz² is +0.01, with z along the axis of Vzz. These counts move charge from anions to cations, so they compare only between sites with like neighbours, and to about 0.03 electron. A positive imbalance makes Vzz more positive, but uneven p orbitals, which aren't counted, often outweigh it.", "The isomer shift is against a source in Pt, from the density at the nucleus by a straight line that is fitted to the measured shifts of 12 sites. It misses those by nearly a fifth of their range, so the shift isn't given as a value.", "The remaining notes are on the crystal's structure and ground state.", "Another structure of this formula, one from Alexandria in space group P4/mmm, lies 8 meV per atom below the crystal."]}, "run_times": {"this_property": ["r²SCAN single point with electric field gradients (6 atoms, 4,200 k-points): 52 s on 4 vCPUs (Intel Xeon).", "r²SCAN single point with electric field gradients on a coarser k-mesh as a check (6 atoms, 1,920 k-points): 29 s on 4 vCPUs (Intel Xeon).", "r²SCAN single point (6 atoms, 864 k-points): 28 s on 4 vCPUs (AMD EPYC).", "Together these used 7.3 vCPU-minutes."]}}